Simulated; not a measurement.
{"formula": "Cs2ZnI4", "space_group": "Pnma", "property": "dielectric response", "method": {"name": "r²SCAN perturbation theory for the field, and r²SCAN+rVV10 finite displacements for the vibrations, at 0 K", "program": "dft", "known_error": "In our tests against measurements, in r²SCAN, electronic permittivities of main-group and closed-shell compounds were typically 4% too high (65 crystals), and static ones under 20 were 4% off (85, mostly measured at room temperature)."}, "notes": ["The indices and the reflectance, at normal incidence, hold well below the gap and above the vibrations, and the polarisability is by Clausius and Mossotti's relation. A single permittivity is a mean over directions, and the single index and the reflectance follow from the mean electronic permittivity. The principal indices are listed lowest first, and the birefringence is their spread.", "Tensors have x along a and y in the plane of a and b, and a Born tensor is that of the atom at its site's listed position, with a row for each direction of the field. An element's sites are numbered in the structure's order.", "The listed frequencies are harmonic, at Γ and transverse, with each degenerate set given once. Stability away from Γ wasn't calculated.", "The values leave out spin–orbit coupling.", "The remaining notes are on the crystal's structure and ground state.", "The gap of a halide in r²SCAN+rVV10 is typically 25 to 35% too narrow, by our tests.", "With spin–orbit coupling a gap in r²SCAN+rVV10 is usually too narrow, so it needn't be nearer the real one than the gap without."], "caution": "Some of these results are doubtful; see the notes after them.", "values": {"static_permittivity": 8.16, "electronic_permittivity": 3.31, "ionic_permittivity": 4.86, "refractive_index": 1.82, "principal_refractive_indices": [1.805, 1.818, 1.831], "birefringence": 0.026, "reflectance_below_the_gap": 0.084, "electronic_polarisability_Å3_per_formula_unit": 32.8, "static_permittivity_tensor": [[6.17, 0, 0], [0, 8.87, 0], [0, 0, 9.45]], "electronic_permittivity_tensor": [[3.31, 0, 0], [0, 3.35, 0], [0, 0, 3.26]], "born_charges_e": [{"site": "Cs1", "mean": 1.32, "tensor": [[1.34, 0, 0.04], [0, 1.28, 0], [0.03, 0, 1.33]]}, {"site": "Cs2", "mean": 1.34, "tensor": [[1.44, 0, 0.01], [0, 1.3, 0], [0, 0, 1.28]]}, {"site": "Zn", "mean": 1.88, "tensor": [[1.9, 0, 0.07], [0, 1.94, 0], [0.11, 0, 1.79]]}, {"site": "I1", "mean": -1.12, "tensor": [[-1.7, 0, 0.04], [0, -0.81, 0], [0.05, 0, -0.85]]}, {"site": "I2", "mean": -1.14, "tensor": [[-0.93, 0, -0.23], [0, -0.87, 0], [-0.28, 0, -1.62]]}, {"site": "I3", "mean": -1.14, "tensor": [[-1.03, 0.17, 0.16], [0.27, -1.42, -0.36], [0.12, -0.31, -0.97]]}], "infrared_active_frequencies_cm-1": [14, 16, 20, 24, 33, 33, 38, 40, 43, 44, 48, 51, 54, 58, 58, 62, 63, 66, 67, 69, 71, 75, 82, 82, 131, 133, 177, 177, 183, 184, 189], "permittivity_that_each_adds": [0.5, 0.7, 0.22, 0.75, 0.0, 0.53, 0.26, 0.11, 0.09, 0.22, 0.02, 0.12, 0.16, 0.0, 0.16, 0.1, 0.12, 0.01, 0.11, 0.03, 0.01, 0.06, 0.17, 0.0, 0.0, 0.0, 0.12, 0.1, 0.14, 0.02, 0.01], "other_optical_frequencies_cm-1": [8, 11, 12, 17, 18, 21, 24, 26, 26, 28, 29, 30, 32, 32, 34, 36, 37, 39, 40, 40, 41, 42, 44, 46, 47, 53, 55, 57, 60, 60, 62, 65, 67, 68, 70, 70, 71, 73, 74, 79, 81, 132, 133, 173, 178, 182, 182, 183, 183, 184], "highest_polar_longitudinal_frequency_cm-1": 194}, "structure": {"cell": {"a": 10.803, "b": 8.212, "c": 14.241}, "sites": [["Cs", "4c", 0.0258, 0.25, 0.1633], ["Cs", "4c", 0.3684, 0.25, 0.8996], ["Zn", "4c", 0.263, 0.25, 0.578], ["I", "4c", 0.0023, 0.25, 0.8949], ["I", "4c", 0.1882, 0.25, 0.404], ["I", "8d", 0.1685, 0.5088, 0.6539]], "relaxed_in": "r²SCAN+rVV10", "starting_structure": "a calculated one from the Materials Project"}, "ground_state": {"method": "r²SCAN+rVV10", "program": "dft", "energy_above_hull_meV_per_atom": 0, "magnetic_order": "none"}, "notes_on_the_results": {"notes": ["Of the 4.86 that the ions add to the mean permittivity, 0.75 comes from the vibration at 24 cm⁻¹ (kinetic energy 76% Cs and 21% I), 0.70 from that at 16 cm⁻¹ (57% I and 37% Cs) and 0.53 from that at 33 cm⁻¹ (73% I and 26% Cs). The lowest vibration that adds 0.1 or more is at 14 cm⁻¹ (93% I), and adds 0.50. The polar vibrations' mean frequency, weighted by what each adds and taken over inverse squares, is 24 cm⁻¹.", "The lowest optical vibration's kinetic energy is 96% I, and the highest one's 68% Zn and 31% I.", "The lowest frequency is too near zero to tell whether the crystal would distort, since for such a vibration a real one under 20 cm⁻¹ can't be told from an imaginary one.", "The structure's symmetry forbids piezoelectricity.", "The remaining notes are on the crystal's structure and ground state.", "The ground state's band edges weren't searched for again with spin–orbit coupling, so its gap with that may be too wide."]}, "run_times": {"this_property": ["r²SCAN+rVV10 finite-difference Γ-point phonons with their ground state (28 atoms, 12 k-points): 6.9 min on 16 vCPUs (Intel Xeon).", "r²SCAN DFPT permittivity and Born charges with their ground state (28 atoms, 12 k-points, further k-points of its own for the field's response): 3.4 min on 16 vCPUs (Intel Xeon).", "Together these used 2.8 vCPU-hours."]}}